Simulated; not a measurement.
{"formula": "BaAu2InBi", "space_group": "I-4m2", "property": "relaxed structure and formation energy", "method": {"name": "r²SCAN+rVV10", "program": "dft"}, "notes": ["A learned potential took the relaxation's first steps, and DFT finished it. No distortion of lower symmetry was looked for, except any that an order of spins or orbitals brings, so the crystal may be unstable against one.", "The values with spin–orbit coupling rest on a further run, with no atom moved. All the others leave it out.", "The hull is built from a list of measured and predicted phases of these elements, in the same method. Most of those were relaxed by a learned potential and then loosely by DFT, which in a few left the potential's cell as it was.", "In our tests the cohesive energies of 22 transition metals missed by 0.4 eV per atom on average, and a compound carries its elements' errors in proportion.", "Without spin–orbit coupling, which lowers free atoms of Tl, Pb, Bi and Po, the cohesive energy is too high.", "The states at the Fermi level are averaged over about 0.1 eV.", "The formation energy is relative to bcc Ba, fcc Au, fcc In and rhombohedral Bi.", "Our list of phases has no other structure of this formula, so none was compared."], "values": {"formation_energy_eV_per_atom": -0.573, "energy_above_hull_meV_per_atom": 84, "cohesive_energy_eV_per_atom": 3.58, "band_gap_eV": 0.0, "states_at_fermi_level_per_eV_per_atom": 0.48, "unenhanced_sommerfeld_coefficient_mJ_per_K2_per_mol_of_atoms": 1.12, "density_g_per_cm3": 10.44, "volume_Å3_per_atom": 27.19, "magnetic_order": "none", "formation_energy_with_spin_orbit_eV_per_atom": -0.566, "band_gap_with_spin_orbit_eV": 0.0, "states_at_fermi_level_with_spin_orbit_per_eV_per_atom": 0.46, "dimensions_of_bonding": 3, "is_polar": false, "nearest_neighbours_Å": {"Au–Au": 2.71, "Au–Bi": 2.9, "Au–In": 2.9, "Ba–Au": 3.62}, "neighbours": {"Ba": "8 Au at 3.62 Å, 4 In at 3.84 Å and 4 Bi at 3.84 Å", "Au": "1 Au at 2.71 Å, 2 In at 2.90 Å, 2 Bi at 2.90 Å and 4 Ba at 3.62 Å", "In": "4 Au at 2.90 Å, 4 Bi at 3.36 Å and 4 Ba at 3.84 Å [distorted cuboctahedron]", "Bi": "4 Au at 2.90 Å, 4 In at 3.36 Å and 4 Ba at 3.84 Å [distorted cuboctahedron]"}, "lowest_mixture_of_other_formulas": [{"formula": "BaAuBi", "space_group": "P6_3/mmc", "share_of_atoms": 0.6, "formation_energy_eV_per_atom": -0.918}, {"formula": "AuIn", "space_group": "Cmcm", "share_of_atoms": 0.4, "formation_energy_eV_per_atom": -0.265, "structure_is_from": "OQMD"}], "energy_above_that_mixture_meV_per_atom": 84}, "structure": {"cell": {"a": 4.75, "c": 12.049}, "sites": [["Ba", "2a", 0, 0, 0], ["Au", "4e", 0, 0, 0.3874], ["In", "2c", 0, 0.5, 0.25], ["Bi", "2d", 0, 0.5, 0.75]], "relaxed_in": "r²SCAN+rVV10", "before_relaxation": {"source": "a calculated one from the Alexandria database", "space_group": "I-4m2", "cell": {"a": 4.801, "c": 12.408}, "sites": [["Ba", "2a", 0, 0, 0], ["Au", "4e", 0, 0, 0.389], ["In", "2c", 0, 0.5, 0.25], ["Bi", "2d", 0, 0.5, 0.75]]}}, "notes_on_the_results": {"notes": ["No lower state came from starting with parallel spins."], "on_the_method": {"known_error": "On compounds with a large volume per atom in our tests, it missed measured formation enthalpies by 0.06 eV per atom and volumes by 1.7% on average. Its competing phases and elements may have used any of our builds. Put on one zero, their energies agreed within 0.13 meV per atom in nine of ten, but about one magnetic run in fifty ended in another state."}}, "run_times": {"relaxation_and_ground_state": ["The learned potential PET-MAD, first guess at the structure, which DFT may not use (5 atoms): 14 s on 4 vCPUs (AMD EPYC).", "r²SCAN+rVV10 single point, 5 runs (5 atoms): from 8 s (75 k-points, spin-polarised) to 21 s (800 k-points) on 4 vCPUs (AMD EPYC), summing to 63 s.", "r²SCAN+rVV10 relaxation (5 atoms, 256 k-points, 8 steps): 26 s on 4 vCPUs (AMD EPYC).", "r²SCAN+rVV10 single point with band energies (5 atoms, 400 k-points, bands at 153 k-points): 29 s on 4 vCPUs (AMD EPYC).", "r²SCAN+rVV10 single point with density of states (5 atoms, 147 k-points, 1,176-point k-mesh for the density of states): 20 s on 4 vCPUs (AMD EPYC).", "r²SCAN+rVV10+SOC single point with density of states (5 atoms, 147 k-points, 1,176-point k-mesh for the density of states): 21 s on 16 vCPUs (AMD EPYC).", "Together these used 16 vCPU-minutes."]}}